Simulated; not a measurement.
{"formula": "C14H12O8S", "space_group": "P-1", "property": "electric field gradients and quadrupole couplings", "method": {"name": "r²SCAN+rVV10", "program": "dft", "known_error": "In our tests on 74 crystals, 83 quadrupole couplings of various elements lay typically 10% from the measured ones, and within 25% four times in five, though small ones can be far off."}, "notes": ["The gradients are for atoms at rest. Vzz is the tensor's principal value of largest size. A coupling is the size of eQVzz/h, for the isotope's tabulated quadrupole moment Q (Stone, IAEA, INDC(NDS)-0833, 2021). A site's number counts its element's sites in the structure's order.", "Our tests had no ²H. Where water or a CH₃, NH₃ or NH₄ group turns, a measured coupling is an average, and can be far smaller.", "The remaining notes are on the crystal's structure and ground state.", "In a crystal of molecules, the gap in r²SCAN+rVV10 was typically 35 to 45% narrower than by G₀W₀ in our tests."], "caution": "Some of these results are doubtful; see the notes after them.", "structure": {"cell": {"a": 6.055, "b": 7.097, "c": 15.938, "alpha": 93.94, "beta": 96.92, "gamma": 109.7}, "sites": [["C", "2i", 0.003, 0.1683, 0.1548], ["C", "2i", 0.0097, 0.2577, 0.9881], ["C", "2i", 0.02, 0.3057, 0.8996], ["C", "2i", 0.1315, 0.8165, 0.296], ["C", "2i", 0.1539, 0.7382, 0.3829], ["C", "2i", 0.2062, 0.8204, 0.9817], ["C", "2i", 0.2092, 0.865, 0.8984], ["C", "2i", 0.2098, 0.694, 0.2311], ["C", "2i", 0.2191, 0.2489, 0.1254], ["C", "2i", 0.2229, 0.294, 0.0422], ["C", "2i", 0.4156, 0.7729, 0.412], ["C", "2i", 0.469, 0.726, 0.2612], ["C", "2i", 0.4783, 0.9564, 0.669], ["C", "2i", 0.4976, 0.6504, 0.3483], ["H", "2i", 0, 0.1317, 0.2196], ["H", "2i", 0.0469, 0.1847, 0.7248], ["H", "2i", 0.0832, 0.8123, 0.4297], ["H", "2i", 0.0999, 0.5354, 0.2259], ["H", "2i", 0.3701, 0.8442, 0.0235], ["H", "2i", 0.3758, 0.9258, 0.8743], ["H", "2i", 0.3191, 0.3349, 0.6306], ["H", "2i", 0.3841, 0.2753, 0.1673], ["H", "2i", 0.3899, 0.3557, 0.0185], ["H", "2i", 0.3736, 0.7969, 0.6647], ["H", "2i", 0.4485, 0.7374, 0.4765], ["H", "2i", 0.4566, 0.3432, 0.786], ["O", "2i", 0.0108, 0.5243, 0.3712], ["O", "2i", 0.1998, 0.3946, 0.8717], ["O", "2i", 0.1976, 0.7603, 0.1484], ["O", "2i", 0.2163, 0.375, 0.4791], ["O", "2i", 0.2846, 0.0232, 0.3054], ["O", "2i", 0.3591, 0.4368, 0.3395], ["O", "2i", 0.3953, 0.0612, 0.7281], ["O", "2i", 0.4483, 0.0182, 0.5879], ["S", "2i", 0.1301, 0.3526, 0.3887]], "relaxed_in": "r²SCAN+rVV10", "starting_structure": "a measured one from the Crystallography Open Database"}, "values": {"sites": {"C1": {"Vzz_1e21_V_per_m2": 3.48, "asymmetry": 0.05}, "C2": {"Vzz_1e21_V_per_m2": 1.99, "asymmetry": 0.89}, "C3": {"Vzz_1e21_V_per_m2": -3.66, "asymmetry": 0.79}, "C4": {"Vzz_1e21_V_per_m2": 3.78, "asymmetry": 0.34}, "C5": {"Vzz_1e21_V_per_m2": 4.78, "asymmetry": 0.15}, "C6": {"Vzz_1e21_V_per_m2": 3.33, "asymmetry": 0.14}, "C7": {"Vzz_1e21_V_per_m2": 3.09, "asymmetry": 0.05}, "C8": {"Vzz_1e21_V_per_m2": 4.32, "asymmetry": 0.24}, "C9": {"Vzz_1e21_V_per_m2": 3.01, "asymmetry": 0.09}, "C10": {"Vzz_1e21_V_per_m2": 3.41, "asymmetry": 0.12}, "C11": {"Vzz_1e21_V_per_m2": 3.87, "asymmetry": 0.45}, "C12": {"Vzz_1e21_V_per_m2": 3.97, "asymmetry": 0.37}, "C13": {"Vzz_1e21_V_per_m2": -3.83, "asymmetry": 0.01}, "C14": {"Vzz_1e21_V_per_m2": 4.72, "asymmetry": 0.16}, "H1": {"Vzz_1e21_V_per_m2": 2.89, "asymmetry": 0.02, "isotope": "2H", "quadrupole_coupling_size_MHz": 0.2, "highest_NQR_line_MHz": 0.151}, "H2": {"Vzz_1e21_V_per_m2": 2.68, "asymmetry": 0.06, "isotope": "2H", "quadrupole_coupling_size_MHz": 0.185, "highest_NQR_line_MHz": 0.142}, "H3": {"Vzz_1e21_V_per_m2": 2.62, "asymmetry": 0.04, "isotope": "2H", "quadrupole_coupling_size_MHz": 0.181, "highest_NQR_line_MHz": 0.138}, "H4": {"Vzz_1e21_V_per_m2": 2.65, "asymmetry": 0.09, "isotope": "2H", "quadrupole_coupling_size_MHz": 0.183, "highest_NQR_line_MHz": 0.141}, "H5": {"Vzz_1e21_V_per_m2": 2.89, "asymmetry": 0.04, "isotope": "2H", "quadrupole_coupling_size_MHz": 0.2, "highest_NQR_line_MHz": 0.152}, "H6": {"Vzz_1e21_V_per_m2": 2.84, "asymmetry": 0.05, "isotope": "2H", "quadrupole_coupling_size_MHz": 0.197, "highest_NQR_line_MHz": 0.15}, "H7": {"Vzz_1e21_V_per_m2": 2.71, "asymmetry": 0.06, "isotope": "2H", "quadrupole_coupling_size_MHz": 0.187, "highest_NQR_line_MHz": 0.143}, "H8": {"Vzz_1e21_V_per_m2": 2.89, "asymmetry": 0.04, "isotope": "2H", "quadrupole_coupling_size_MHz": 0.2, "highest_NQR_line_MHz": 0.152}, "H9": {"Vzz_1e21_V_per_m2": 2.88, "asymmetry": 0.03, "isotope": "2H", "quadrupole_coupling_size_MHz": 0.199, "highest_NQR_line_MHz": 0.151}, "H10": {"Vzz_1e21_V_per_m2": 2.63, "asymmetry": 0.01, "isotope": "2H", "quadrupole_coupling_size_MHz": 0.182, "highest_NQR_line_MHz": 0.137}, "H11": {"Vzz_1e21_V_per_m2": 2.68, "asymmetry": 0.06, "isotope": "2H", "quadrupole_coupling_size_MHz": 0.185, "highest_NQR_line_MHz": 0.142}, "H12": {"Vzz_1e21_V_per_m2": 2.55, "asymmetry": 0.05, "isotope": "2H", "quadrupole_coupling_size_MHz": 0.176, "highest_NQR_line_MHz": 0.134}, "O1": {"Vzz_1e21_V_per_m2": 17.5, "asymmetry": 0.82, "Vzz_axis": "at 27° to its shortest bond (to C)", "isotope": "17O", "quadrupole_coupling_size_MHz": 10.8, "highest_NQR_line_MHz": 2.94}, "O2": {"Vzz_1e21_V_per_m2": -14.6, "asymmetry": 0.04, "Vzz_axis": "at 89° to its shortest bond (to C)", "isotope": "17O", "quadrupole_coupling_size_MHz": 9.02, "highest_NQR_line_MHz": 2.71}, "O3": {"Vzz_1e21_V_per_m2": 16.2, "asymmetry": 0.43, "Vzz_axis": "at 35° to its shortest bond (to C)", "isotope": "17O", "quadrupole_coupling_size_MHz": 10.0, "highest_NQR_line_MHz": 2.91}, "O4": {"Vzz_1e21_V_per_m2": 10.3, "asymmetry": 0.45, "Vzz_axis": "towards a neighbouring S", "isotope": "17O", "quadrupole_coupling_size_MHz": 6.39, "highest_NQR_line_MHz": 1.85}, "O5": {"Vzz_1e21_V_per_m2": -17.9, "asymmetry": 0.93, "Vzz_axis": "at 89° to its shortest bond (to C)", "isotope": "17O", "quadrupole_coupling_size_MHz": 11.1, "highest_NQR_line_MHz": 2.97}, "O6": {"Vzz_1e21_V_per_m2": 17.5, "asymmetry": 0.79, "Vzz_axis": "at 28° to its shortest bond (to C)", "isotope": "17O", "quadrupole_coupling_size_MHz": 10.8, "highest_NQR_line_MHz": 2.97}, "O7": {"Vzz_1e21_V_per_m2": -18.1, "asymmetry": 0.91, "Vzz_axis": "at 89° to its shortest bond (to C)", "isotope": "17O", "quadrupole_coupling_size_MHz": 11.2, "highest_NQR_line_MHz": 3.01}, "O8": {"Vzz_1e21_V_per_m2": -18.3, "asymmetry": 0.91, "Vzz_axis": "at 90° to its shortest bond (to C)", "isotope": "17O", "quadrupole_coupling_size_MHz": 11.3, "highest_NQR_line_MHz": 3.05}, "S": {"Vzz_1e21_V_per_m2": -23.9, "asymmetry": 0.35, "isotope": "33S", "quadrupole_coupling_size_MHz": 40.1, "highest_NQR_line_MHz": 20.5}}}, "ground_state": {"method": "r²SCAN+rVV10", "program": "dft", "energy_above_hull_meV_per_atom": 282, "magnetic_order": "none"}, "notes_on_the_results": {"notes": ["By Löwdin's projections, O5's p orbital along the axis of Vzz holds 1.87 electrons, and the two across it 1.43 each on average; O7's p orbital along the axis of Vzz holds 1.87 electrons, and the two across it 1.43 each on average; O8's p orbital along the axis of Vzz holds 1.87 electrons, and the two across it 1.43 each on average. These counts move charge from anions to cations, so they compare only between sites with like neighbours, and to about 0.03 electron. In our tests such counts followed large changes of a gradient, but not always those of about 10%.", "Where the asymmetry is near 1, Vzz's sign and axis say little.", "The remaining notes are on the crystal's structure and ground state.", "Its volume ends 6% smaller than in the measured structure from which it began. The calculation leaves out thermal and zero-point expansion."]}, "run_times": {"this_property": ["r²SCAN+rVV10 single point with electric field gradients (70 atoms, 60 k-points): 26 s on 16 vCPUs (Intel Xeon).", "r²SCAN+rVV10 single point (70 atoms, 60 k-points): 36 s on 16 vCPUs (Intel Xeon).", "Together these used 17 vCPU-minutes."]}}